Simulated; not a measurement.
{"formula": "Ca3YMn3O3(BO3)4", "space_group": "Pm", "property": "band gap", "method": {"name": "HSE06, without phonons or spin–orbit coupling", "program": "dft", "known_error": "In our tests on 44 magnetic insulators of 3d metals, HSE06 missed the measured gap, mostly an edge of absorption, by 0.7 eV on average, and was usually too wide."}, "notes": ["The least direct gap is taken within one spin.", "HSE06's band edges were sought on its k-mesh, at points where the ground state's bands lie at or near their edges, and where its own levels pointed to a narrower gap. So a place that symmetry doesn't fix is usually taken from those bands, and is only rough.", "Excitations within a partly filled d shell can absorb light far below this gap.", "Coordinates of k are in the reciprocal axes of the conventional cell.", "The remaining notes are on the crystal's structure and ground state.", "r²SCAN+U can choose the wrong magnetic order, or give one to a crystal that really has none."], "values": {"band_gap_eV": 3.15, "gap_type": "indirect", "valence_top_at": "zone-boundary point k = (0.5, 0, 0)", "conduction_bottom_at": "near k = (0.59, 0.5, −0.3)", "least_direct_gap_eV": 3.3, "least_direct_gap_at": "zone-boundary point k = (0.5, 0, −0.5)", "sizes_of_the_largest_moments_within_atomic_spheres_μB": {"Mn": 3.3}}, "structure": {"cell": {"a": 10.54, "b": 5.96, "c": 10.521, "beta": 119.67}, "sites": [["Ca", "1a", 0, 0, 0], ["Ca", "1a", 0.0443, 0, 0.491], ["Ca", "1a", 0.1991, 0, 0.8439], ["Ca", "1a", 0.5494, 0, 0.0338], ["Ca", "1b", 0.1246, 0.5, 0.2845], ["Ca", "1b", 0.714, 0.5, 0.9148], ["Y", "1b", 0.5293, 0.5, 0.5076], ["Y", "1b", 0.7557, 0.5, 0.3288], ["Mn", "2c", 0.3628, 0.2522, 0.6711], ["Mn", "2c", 0.369, 0.2518, 0.1753], ["Mn", "2c", 0.8663, 0.251, 0.6775], ["B", "1a", 0.3235, 0, 0.3955], ["B", "1a", 0.6294, 0, 0.7167], ["B", "1a", 0.6516, 0, 0.4026], ["B", "1b", 0.0862, 0.5, 0.9456], ["B", "1b", 0.0972, 0.5, 0.6266], ["B", "1b", 0.4102, 0.5, 0.9512], ["B", "2c", 0.8606, 0.2557, 0.1791], ["O", "1a", 0.2507, 0, 0.0873], ["O", "1a", 0.2625, 0, 0.4834], ["O", "1a", 0.3882, 0, 0.7872], ["O", "1a", 0.553, 0, 0.2571], ["O", "1a", 0.7772, 0, 0.7717], ["O", "1a", 0.9597, 0, 0.6552], ["O", "1b", 0.1856, 0.5, 0.0935], ["O", "1b", 0.3354, 0.5, 0.5468], ["O", "1b", 0.4611, 0.5, 0.8532], ["O", "1b", 0.4983, 0.5, 0.2721], ["O", "1b", 0.7654, 0.5, 0.6981], ["O", "1b", 0.9475, 0.5, 0.5742], ["O", "2c", 0.0374, 0.2984, 0.8717], ["O", "2c", 0.1702, 0.2984, 0.6536], ["O", "2c", 0.3541, 0.2054, 0.3525], ["O", "2c", 0.3837, 0.2978, -0.001], ["O", "2c", 0.5571, 0.2052, 0.6894], ["O", "2c", 0.7007, 0.2065, 0.4738], ["O", "2c", 0.712, 0.2758, 0.1166], ["O", "2c", 0.9274, 0.2653, 0.0974], ["O", "2c", 0.939, 0.2729, 0.3288]], "relaxed_in": "r²SCAN+U (U = 1.7 eV on Mn)", "starting_structure": "a calculated one from the Materials Project"}, "ground_state": {"method": "r²SCAN+U", "program": "dft", "energy_above_hull_meV_per_atom": 17, "band_gap_eV": 1.62, "magnetic_order": "ferromagnetic"}, "notes_on_the_results": {"notes": ["Both edges belong to the majority spin."]}, "run_times": {"this_property": ["HSE06 single point with band energies (52 atoms, 12 k-points, bands at 5 k-points, spin-polarised): 2.5 min on 32 vCPUs (AMD EPYC)."]}}